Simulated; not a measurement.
{"formula": "Ba2NF", "space_group": "R-3m", "property": "Seebeck coefficient against doping and temperature", "of": {"carriers": "holes"}, "method": {"name": "Boltzmann equation at a constant relaxation time, on r²SCAN's bands with spin–orbit coupling", "program": "The DFT code and BoltzTraP2 26.3.1"}, "notes": ["BoltzTraP2 interpolated the bands from 175 k-points that symmetry leaves distinct, and misses further points near the edges by about 1 meV.", "Each mass is that of one parabolic band with as many holes and the same conductivity or Seebeck coefficient. Those are of the holes alone, and count the undoped crystal's own among them.", "The values without an axis are for grains of all orientations side by side.", "While one sign of carrier conducts, the coefficient depends on how the relaxation time changes with energy, and not on its length. The second set of values has scattering in proportion to the density of states, which in doped crystals missed measurements by more, nearly always falling short, and sometimes had the wrong sign.", "Doping only moves the Fermi level in the static crystal's bands, which is crude at 10²¹ per cm³. Phonon drag and polarons are left out, and whether the crystal can be so doped or so heated isn't calculated.", "The remaining notes are on the crystal's structure and ground state.", "The gap in r²SCAN is typically 20 to 30% too narrow, by our tests."], "caution": "Some of these results are doubtful; see the notes after them.", "structure": {"cell": {"a": 3.995, "c": 19.917}, "sites": [["Ba", "6c", 0, 0, 0.2578], ["N", "3a", 0, 0, 0], ["F", "3b", 0, 0, 0.5]], "relaxed_in": "r²SCAN", "starting_structure": "a calculated one from the Materials Project"}, "values": {"net_doping_per_cm3": [1e+18, 1e+19, 1e+20, 1e+21], "seebeck_coefficient_microvolt_per_K": {"300 K": [798, 599, 402, 206], "600 K": [851, 654, 455, 256], "900 K": [-261, 641, 490, 292]}, "seebeck_coefficient_with_scattering_by_density_of_states_microvolt_per_K": {"300 K": [755, 557, 361, 181], "600 K": [830, 648, 450, 255], "900 K": [-726, 111, 477, 288]}, "seebeck_coefficient_by_axis_microvolt_per_K": {"a": {"300 K": [802, 604, 405, 210], "600 K": [854, 656, 457, 259], "900 K": [-129, 656, 491, 293]}, "c": {"300 K": [762, 564, 366, 173], "600 K": [821, 625, 427, 229], "900 K": [-660, 465, 467, 272]}}, "conductivity_over_relaxation_time_1e18_per_ohm_m_s": {"300 K": [0.006, 0.06, 0.59, 5.6], "600 K": [0.0045, 0.045, 0.44, 4.3], "900 K": [0.013, 0.038, 0.37, 3.6]}, "conductivity_over_relaxation_time_by_axis_1e18_per_ohm_m_s": {"a": {"300 K": [0.008, 0.08, 0.8, 7.7], "600 K": [0.0062, 0.062, 0.62, 6.0], "900 K": [0.015, 0.052, 0.51, 5.0]}, "c": {"300 K": [0.0018, 0.018, 0.18, 1.5], "600 K": [0.001, 0.01, 0.1, 0.96], "900 K": [0.0099, 0.0088, 0.076, 0.73]}}, "undoped_seebeck_coefficient_microvolt_per_K": {"900 K": -615}, "undoped_seebeck_coefficient_with_scattering_by_density_of_states_microvolt_per_K": {"900 K": -681}, "undoped_seebeck_coefficient_by_axis_microvolt_per_K": {"a": {"900 K": -572}, "c": {"900 K": -708}}, "undoped_conductivity_over_relaxation_time_1e18_per_ohm_m_s": {"900 K": 0.024}, "undoped_conductivity_over_relaxation_time_by_axis_1e18_per_ohm_m_s": {"a": {"900 K": 0.025}, "c": {"900 K": 0.023}}, "undoped_carriers_of_each_sign_per_cm3": {"900 K": 4.7e+17}, "fermi_level_below_the_valence_band_top_eV": {"300 K": [-0.18, -0.12, -0.06, 0.01], "600 K": [-0.41, -0.29, -0.18, -0.05], "900 K": [-0.65, -0.48, -0.3, -0.12]}, "conductivity_mass_in_electron_masses": {"300 K": [4.7, 4.7, 4.8, 5.0], "600 K": [6.3, 6.3, 6.3, 6.6], "900 K": [7.7, 7.7, 7.7, 7.9]}, "seebeck_mass_in_electron_masses": {"300 K": [11, 11, 11, 10], "600 K": [8.0, 8.0, 8.0, 7.7], "900 K": [7.0, 7.0, 7.0, 6.9]}, "highest_power_factor_over_relaxation_time_1e10_W_per_m_K2_s": {"300 K": 24, "600 K": 28, "900 K": 30}, "doping_at_that_power_factor_per_cm3": {"300 K": 1e+21, "600 K": 1e+21, "900 K": 1e+21}, "seebeck_coefficient_at_that_power_factor_microvolt_per_K": {"300 K": 206, "600 K": 256, "900 K": 292}, "gap_of_these_bands_eV": 1.19}, "ground_state": {"method": "r²SCAN", "program": "dft", "energy_above_hull_meV_per_atom": 0, "magnetic_order": "none"}, "notes_on_the_results": {"notes": ["The undoped crystal's own electrons and holes change the coefficient by 10 μV/K or more up to 10¹⁹ per cm³ at 900 K, and the second set's often at heavier doping and lower temperature too. Those values, of which some even have their sign reversed, hang on the gap, and on giving electrons and holes the same relaxation time. r²SCAN usually makes a gap too narrow. HSE06 gives these bands a gap of 1.89 eV.", "The bands have a gap of 1.19 eV, against a gap of 1.20 eV without spin–orbit coupling.", "Within 0.3 eV of their top, the valence bands have maxima at the zone-boundary point k = (0, 0.5, 1) (3 valleys), at a point near k = (0.31, 0.3, 0.01) (2 valleys, 0.22 eV lower) and at the zone-boundary point k = (0, 0.5, 1) (3 valleys, 0.23 eV lower). Here k is in the reciprocal axes of the conventional cell. Valleys with a barrier of under 15 meV between them count as one.", "The undoped values hang on the gap, and the coefficient above all on the assumption that electrons and holes have the same relaxation time. At 300 and 600 K the gap is too wide for the sums to give them.", "The highest power factor is sought among the dopings of 10¹⁷ to 10²¹ per cm³ that give the coefficient the carriers' own sign, and leave the Fermi level within 0.5 eV of the gap. At 300, 600 and 900 K it is still rising at one of those limits.", "The remaining notes are on the crystal's structure and ground state.", "Learned potentials relaxed some other structures of this formula and put them higher, and DFT didn't calculate them, so one may still be lower."], "on_the_method": {"known_error": "In our only tests with gaps over 1 eV in r²SCAN, on three oxides and TiCoSb, whose gaps reach 2.2 eV, it fell short of all 14 measured coefficients, typically by a third."}}, "run_times": {"this_property": ["r²SCAN+SOC single point with band energies, 2 runs (4 atoms, 108 k-points): 12 s (bands at 48 k-points) and 14 s (bands at 58 k-points) on 4 vCPUs (AMD EPYC).", "r²SCAN+SOC single point with band energies (4 atoms, 108 k-points, bands at 97 k-points): 7 s on 16 vCPUs (AMD EPYC).", "BoltzTraP2, band interpolation and Boltzmann transport (4 atoms, 4 bands, 175 irreducible k-points): 5 s on 4 vCPUs (AMD EPYC).", "BoltzTraP2, band interpolation and search for valleys (4 atoms, 4 bands, 175 irreducible k-points): 4 s on 4 vCPUs (AMD EPYC).", "Together these used 4.2 vCPU-minutes."]}}